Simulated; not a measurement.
{"formula": "UAl3", "space_group": "Pm-3m", "property": "relaxed structure and ground state", "method": {"name": "AM05", "program": "VASP 6.6.1", "in_general": "The crystal is relaxed with density functional theory in VASP, a plane-wave PAW code, using AM05, a GGA functional, with spin. DFT starts from a learned potential's guess (PET-MAD or PET-OMat) where that lies near the starting structure, and from the starting structure too where the guess goes far. A few collinear magnetic orders are tried wherever a moment survives, and the relaxation keeps the starting symmetry unless such an order lowers it. All this is at 0 K, for perfectly ordered crystals, without zero-point energy, spin–orbit coupling, a Hubbard U or long-range dispersion forces. VASP gives the energies, forces and stresses, and our own optimiser moves the atoms and the cell, with the stress corrected for the finite cutoff.", "caveats": ["The moments on uranium are the spins alone, without the orbital moment, which opposes the spin and is usually as large or larger. The real moments on uranium, and their order, may be quite different, and in many such metals they vanish.", "Spin–orbit coupling, which is left out, splits the 5f bands of uranium, and DFT can miss strong correlation in them, so the real states at the Fermi level may be quite different."]}, "notes": ["The moments on uranium are the spins alone, without the orbital moment, which opposes the spin and is usually as large or larger. The real moments on uranium, and their order, may be quite different, and in many such metals they vanish.", "Uranium has no stable isotope, so this crystal is radioactive."], "caution": "Some of these results are doubtful; see the notes after them.", "values": {"volume_Å3_per_atom": 18.63, "density_g_per_cm3": 7.11, "formation_energy_eV_per_atom": -0.038, "band_gap_eV": 0.0, "magnetic_order": "antiferromagnetic", "net_spin_moment_μB_per_formula_unit": 0.0, "largest_atomic_spin_moment_μB": 1.73}, "structure": {"cell": {"a": 4.208}, "sites": [["U", "1a", 0, 0, 0], ["Al", "3c", 0, 0.5, 0.5]], "relaxed_in": "AM05", "starting_structure": "a calculated one from the Materials Project", "before_relaxation": {"space_group": "Pm-3m", "cell": {"a": 4.28}, "sites": [["U", "1a", 0, 0, 0], ["Al", "3c", 0, 0.5, 0.5]]}}, "notes_on_the_results": {"notes": ["Relaxed UAl₃: space group Pm-3m, 4 atoms in the primitive cell, 18.63 Å³ per atom, 7.11 g/cm³", "Neighbours: U has 12 Al at 2.98 Å [cuboctahedron]. Al has 4 U at 2.98 Å and 8 Al at 2.98 Å [cuboctahedron].", "Formation energy: −0.038 eV per atom, from α-U (space group Cmcm) and fcc Al (space group Fm-3m).", "Magnetism: antiferromagnetic, with no net moment. Spins are opposed in all of the U–U pairs at 4.21 Å and in none at 5.95 Å. The spins form alternating (111) layers, 2.4 Å apart. The moments within atomic spheres, whose radii are about 0.4 of each atom's shortest bond and so grow with it, are U ±1.73 μB.", "This is the lowest state found from five collinear starts. On the structure relaxed from parallel spins, rougher runs with fewer k-points give the states these energies in meV per U, by the share of U–U pairs that are opposed: this order (all at 4.21 Å), −29; parallel, 0; 1/3 at 4.21 Å, +13.9; 2/3 at 4.21 Å, +30. With the full k-points, and relaxed only where that promised a gain, this state lies 8.7 meV per U below parallel spins. Relaxing this order promised next to no gain, so its structure is the one to which the parallel start relaxed. The list leaves out the state without moments, which lies at +79.", "The list's differences are far larger than the final runs', so its states probably have other fillings of the orbitals, and those differences aren't couplings of the spins.", "Band gap (AM05): none, so it is a metal. The density of states at the Fermi level, averaged over about 0.1 eV, is 2.43 per eV per atom. Spin–orbit coupling, which is left out, splits the 5f bands of uranium, and DFT can miss strong correlation in them, so the real states at the Fermi level may be quite different."]}, "run_times": {"this_calculation": ["VASP, AM05 single point, 9 runs: from 8 s (4 atoms, 500 k-points, light settings) to 1.7 min (8 atoms, 7×7×7 k-mesh, spin-polarised) on 16 vCPUs, summing to 4.8 min.", "The learned potential PET-OMat, finite-difference Hessian to precondition DFT's relaxation, 2 runs (4 atoms): 6 to 13 s each on 4 vCPUs.", "VASP, AM05 relaxation, 2 runs (4 atoms, spin-polarised, 3 steps): 75 s (1,458 k-points) and 77 s (256 k-points) on 16 vCPUs (AMD EPYC).", "VASP, AM05 single point with band energies (8 atoms, 7×7×7 k-mesh, bands at 47 k-points, spin-polarised): 55 s on 16 vCPUs (AMD EPYC).", "Together these used 2.2 vCPU-hours."]}}